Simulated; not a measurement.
{"formula": "TiTe4", "space_group": "P4/mcc", "property": "surface energy and work function", "of": {"face": "(1 1 0)", "termination": "Te, with Te at 1.29 Å and Ti at 2.13 Å beneath it as cut"}, "method": {"name": "r²SCAN+rVV10 on a slab", "program": "dft", "known_error": "In our r²SCAN tests, work functions were 0.2 eV too low on average and up to 0.7 (37 faces of 16 crystals), and five elements' mean surface energies within 21% of measurement; compounds' are untested."}, "notes": ["The surface stress is rough: in our test on one face of a metal, it went from 0.8 to 1.9 N/m with the mesh and the thickness.", "The cut breaks 6.3 Te–Te (2.91 Å) bonds per nm², for the two new faces together.", "The slab is bare and stoichiometric. A learned potential (PET-OMat) chose its cut and starting positions, from which r²SCAN+rVV10 relaxed it. A reconstruction may have been missed, and no other thickness was tried.", "The values leave out spin–orbit coupling."], "caution": "Some of these results are doubtful; see the notes after them.", "structure": {"cell": {"a": 6.469, "c": 6.994}, "sites": [["Ti", "2a", 0, 0, 0.25], ["Te", "8m", 0.1408, 0.3251, 0]], "relaxed_in": "r²SCAN+rVV10", "starting_structure": "a calculated one, made by putting other elements into a structure from the Materials Project or the Crystallography Open Database and relaxing it with the learned potential PET-OMat", "slab": {"atoms": 30, "thickness_A": 13.7, "surface_cell": {"a": 6.99, "b": 9.15, "gamma": 90.0}}}, "values": {"surface_energy_J_per_m2": 0.3, "work_function_eV": 4.48, "tensile_surface_stress_averaged_over_directions_N_per_m": -0.1, "outer_atoms_move_out_from_slab_middle_A": {"Te": -0.09}}, "ground_state": {"method": "r²SCAN+rVV10", "program": "dft", "energy_above_hull_meV_per_atom": 24, "magnetic_order": "none"}, "notes_on_the_results": {"notes": ["The atoms of so soft a crystal can stay where the learned potential left them, with forces under the limit, so the outer atoms' moves are unsure."]}, "run_times": {"this_property": ["The learned potential PET-OMat, first guess at the structure, which DFT may not use (10 atoms): 7 s on 4 vCPUs (Intel Xeon).", "The learned potential PET-OMat, screening and relaxations of candidate slabs, 3 runs (at most 112 atoms): from 46 s (1 face) to 4.2 min (13 faces) on 16 vCPUs (AMD EPYC), summing to 5.8 min.", "r²SCAN+rVV10 relaxation in a fixed cell (30 atoms, 24 k-points, cell with vacuum, 6 steps): 46 s on 16 vCPUs (AMD EPYC).", "r²SCAN+rVV10 single point, 3 runs: from 49 s (10 atoms, 720 k-points) to 2.5 min (10 atoms, 792 k-points) on 4 vCPUs, summing to 5.4 min.", "r²SCAN+rVV10 relaxation in a fixed cell, 2 runs (20 atoms, 36 k-points, cell with vacuum): 27 s (6 steps) and 61 s (7 steps) on 16 vCPUs (AMD EPYC).", "r²SCAN+rVV10 single point, 3 runs: from 12 s (10 atoms, 810 k-points) to 42 s (20 atoms, 81 k-points, cell with vacuum) on 16 vCPUs (AMD EPYC), summing to 78 s.", "Together these used 2.9 vCPU-hours.", "These runs were for 3 cuts of its faces together."]}}